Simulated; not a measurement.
{"material": "Ta2NiSe7", "space_group": "C2/m (12)", "method": "Plane-wave PAW DFT in our DFT code, on a perfect, fully ordered crystal, which may really be disordered, or stable only at another pressure or temperature. The main method, r²SCAN, relaxed it at 0 K within its space group, and searched its primitive cell for a lower electronic or magnetic state. Its Fermi surface is in r²SCAN, PBEsol, LAK (the meta-GGA of Lebeda, Aschebrock and Kümmel), HSE06 and r²SCAN with spin–orbit coupling, all from that structure and any moments, with no further search. Spin–orbit coupling is left out unless it's named. The interpolated bands were cut into sheets at a row of energies, for a thermal mean at 295 K, and Chambers's formula was summed over the electrons' semiclassical orbits on them, without magnetic breakdown. Except in any section on phonons, the scattering isn't calculated. Every state is assumed to have either the same mean free path λ or the same relaxation time, whose size then cancels from the weak-field Hall coefficient. In PBEsol and r²SCAN with spin–orbit coupling the sheets are the program's coarser ones, since the run with the usual ones failed. The Hall tensors for assumed scattering in PBEsol and r²SCAN with spin–orbit coupling, at 295 K, and any bands' parts of them, come instead from further runs, in which our own code summed the weak-field limit of Chambers's formula over the sheets' triangles, with no orbits. Those sheets were cut at the usual accuracy.", "definitions": "The Hall tensor R is that of E = (R B) × J, and is negative for electrons. Its mean is a third of its trace. The Hall density is 1/|eR|, from that mean, and counts the carriers only for a single round pocket. ρλ is the resistivity times an equal path, and its mean is that of the mean conductivity. The Hall mobility is the size of the mean R over the mean resistivity, so in an anisotropic metal it mixes directions. It's left out where the anisotropy is extreme, or puts it above the mobility for every choice of axes. The ballistic conductance is per area of the named plane. x lies along a, y in the plane of a and b, and z at right angles to both.", "tests": "Our tests, as shares of a Hall tensor's largest component (or of 0.5e-10 m³/C, if that is more), for assumed scattering: in the main method, finer meshes and sheets moved about 4,000 metals' tensors at 0 K by a median 0.3%, about one in 100 by over 10%, and the worst by 56%. Our own sum over the triangles stands in for the orbits where the usual sheets failed, where ρλ differs over tenfold between directions, or where the tensors at 0 and 295 K lie very far apart. In PBEsol, VASP with BoltzTraP2 repeated 131 cells of up to 8 atoms within a median 2.5% for equal paths and 5% for equal times, though a tenth were over about 20% off, and the worst 73%. The finer settings moved the mean transverse magnetoresistance at 100 T nm by a median 0.3% of itself and up to 20%, where it's over 0.001%. HSE06's k-mesh is twice as coarse as the others', and neither it nor the phonons' meshes were tested.", "lab_check": "Our Hall coefficients missed their lab check, which was fixed beforehand for equal paths. In 15 nonmagnetic compounds at room temperature, two of them silicides and none an aluminide, the main method's differed from the measured ones by a median 59%, with one sign wrong, and 5 of 14 elements' signs were wrong too. For equal times the compounds' differed by 57%, with no sign wrong. With the phonons' own scattering they differed by 39%, with no sign wrong, in the 14 that gave a value. Most of the measurements are of films or were read off figures, and three doubtful ones were left out. Other studies of three of our worst misses, which we looked for only afterwards, differ from those used by up to tenfold and lie nearer to ours, so these figures may overstate our errors up to twofold.", "doubts": ["Dispersion may matter to its structure, and was left out, so any weakly bound layers or chains may lie too far apart.", "Some of these results are doubtful; see the notes after them."], "with_the_phonons'_scattering": "Its phonons weren't calculated, so its stability is unchecked too.", "Hall_coefficient_at_295_K_for_assumed_scattering_1e-10_m3_C": {"r²SCAN": {"equal_mean_free_paths": {"xx": 34.6, "xz": 26.3, "yy": 65.8, "zx": 28.3, "zz": 21.3, "mean": 40.6}, "equal_relaxation_times": {"xx": 38.5, "xz": 25.3, "yy": 87.0, "zx": 18.0, "zz": 9.04, "mean": 44.9}}, "PBEsol": {"equal_mean_free_paths": {"xx": 20.8, "xz": 5.82, "yy": 35.6, "zx": 7.56, "zz": 30.2, "mean": 28.9}, "equal_relaxation_times": {"xx": 23.6, "xz": 11.6, "yy": 49.2, "zx": 8.87, "zz": 15.4, "mean": 29.4}}, "LAK": {"equal_mean_free_paths": {"xx": 50.2, "xz": 36.4, "yy": 82.9, "zx": 22.0, "zz": 0.656, "mean": 44.6}, "equal_relaxation_times": {"xx": 50.7, "xz": 29.3, "yy": 113.0, "zx": 7.9, "zz": -3.85, "mean": 53.4}}, "HSE06": {"equal_mean_free_paths": {"xx": 117.0, "xz": 101.0, "yy": 277.0, "zx": 2.75, "zz": -97.1, "mean": 98.9}, "equal_relaxation_times": {"xx": 77.2, "xz": 72.7, "yy": 270.0, "zx": 1.37, "zz": -66.6, "mean": 93.5}}, "r²SCAN with spin–orbit coupling": {"equal_mean_free_paths": {"xx": 7.62, "xz": 9.3, "yy": 52.6, "zx": 21.5, "zz": 38.7, "mean": 33.0}, "equal_relaxation_times": {"xx": 19.9, "xz": 12.5, "yy": 100.0, "zx": 22.3, "zz": 37.6, "mean": 52.5}}}, "its_mean_for_equal_paths": {"sign": "All 5 methods with a value have it positive, though they share that assumption.", "range_across_methods_1e-10_m3_C": 70.0, "as_percent_of_their_mean_size": 140.0}, "from_that_mean": {"r²SCAN": {"sign": "as of holes", "Hall_density_1e22_per_cm3": 0.154, "Hall_density_per_atom": 0.0351, "Hall_mobility_for_each_nm_of_path_cm2_V_s": 2.94}, "PBEsol": {"sign": "as of holes", "Hall_density_1e22_per_cm3": 0.216, "Hall_density_per_atom": 0.0493, "Hall_mobility_for_each_nm_of_path_cm2_V_s": 2.75}, "LAK": {"sign": "as of holes", "Hall_density_1e22_per_cm3": 0.14, "Hall_density_per_atom": 0.0319, "Hall_mobility_for_each_nm_of_path_cm2_V_s": 2.96}, "HSE06": {"sign": "as of holes", "Hall_density_1e22_per_cm3": 0.0631, "Hall_density_per_atom": 0.0144, "Hall_mobility_for_each_nm_of_path_cm2_V_s": 4.61}, "r²SCAN with spin–orbit coupling": {"sign": "as of holes", "Hall_density_1e22_per_cm3": 0.189, "Hall_density_per_atom": 0.0431, "Hall_mobility_for_each_nm_of_path_cm2_V_s": 2.06}}, "by_band_in_r²SCAN_for_equal_paths": {"about": "The bands near the Fermi level, upwards in energy, but for those with next to no part. Two that a screw axis sticks together on a face of the zone count as one.", "bands": [{"percent_of_the_conductivity": 0.0, "part_of_the_mean_Hall_coefficient_1e-10_m3_C": 0.026}, {"percent_of_the_conductivity": 1.0, "part_of_the_mean_Hall_coefficient_1e-10_m3_C": 4.16}, {"percent_of_the_conductivity": 53.8, "part_of_the_mean_Hall_coefficient_1e-10_m3_C": 69.1}, {"percent_of_the_conductivity": 45.1, "part_of_the_mean_Hall_coefficient_1e-10_m3_C": -32.3}, {"percent_of_the_conductivity": 0.1, "part_of_the_mean_Hall_coefficient_1e-10_m3_C": -0.344}]}, "magnetoresistance": {"about": "The rise of the resistivity in a field, in % and to no finer than 0.001, for equal paths. It depends only on the field times the path. A mean is over fields and currents along x, y and z. These values have no lab check.", "transverse_mean": {"r²SCAN": {"100 T nm": 3.7, "1000 T nm": 98.0}, "PBEsol": {"100 T nm": 6.2, "1000 T nm": 150.0}, "LAK": {"100 T nm": 3.4, "1000 T nm": 94.0}, "HSE06": {"100 T nm": 2.1, "1000 T nm": 52.0}, "r²SCAN with spin–orbit coupling": {"100 T nm": 3.3, "1000 T nm": 100.0}}, "longitudinal_mean": {"r²SCAN": {"100 T nm": 1.7, "1000 T nm": 21.0}, "PBEsol": {"100 T nm": 3.1, "1000 T nm": 33.0}, "LAK": {"100 T nm": 1.6, "1000 T nm": 22.0}, "HSE06": {"100 T nm": 0.9, "1000 T nm": 7.7}, "r²SCAN with spin–orbit coupling": {"100 T nm": 1.2, "1000 T nm": 17.0}}, "in_r²SCAN_at_100_T_nm": {"field along x": {"current along x": 1.8, "current along y": 4.0, "current along z": 7.3}, "field along y": {"current along x": 0.91, "current along y": 0.49, "current along z": 2.8}, "field along z": {"current along x": 3.1, "current along y": 4.0, "current along z": 2.9}}}, "Fermi_surface": {"r²SCAN": {"rho_lambda_1e-16_ohm_m2": {"xx": 314.0, "xz": 90.3, "yy": 72.7, "zx": 90.3, "zz": 250.0, "mean": 138.0}, "mean_speed_1e5_m_s": 2.8, "ballistic_conductance_1e15_S_m2": {"(001)": 0.0346, "(100)": 0.0316, "(010)": 0.0794, "(110)": 0.0775, "(101)": 0.028, "(011)": 0.0789, "(111)": 0.0759}}, "PBEsol": {"rho_lambda_1e-16_ohm_m2": {"xx": 260.0, "xz": 49.6, "yy": 48.4, "zx": 49.6, "zz": 262.0, "mean": 105.0}, "mean_speed_1e5_m_s": 3.09, "ballistic_conductance_1e15_S_m2": {"(001)": 0.034, "(100)": 0.0353, "(010)": 0.114, "(110)": 0.111, "(101)": 0.0316, "(011)": 0.113, "(111)": 0.109}}, "LAK": {"rho_lambda_1e-16_ohm_m2": {"xx": 310.0, "xz": 96.5, "yy": 79.3, "zx": 96.5, "zz": 297.0, "mean": 150.0}, "mean_speed_1e5_m_s": 2.71, "ballistic_conductance_1e15_S_m2": {"(001)": 0.0304, "(100)": 0.0305, "(010)": 0.0732, "(110)": 0.0714, "(101)": 0.0254, "(011)": 0.0725, "(111)": 0.0697}}, "HSE06": {"rho_lambda_1e-16_ohm_m2": {"xx": 469.0, "xz": 215.0, "yy": 116.0, "zx": 215.0, "zz": 473.0, "mean": 215.0}, "mean_speed_1e5_m_s": 2.58, "ballistic_conductance_1e15_S_m2": {"(001)": 0.021, "(100)": 0.0203, "(010)": 0.0494, "(110)": 0.0483, "(101)": 0.0163, "(011)": 0.0492, "(111)": 0.0471}}, "r²SCAN with spin–orbit coupling": {"rho_lambda_1e-16_ohm_m2": {"xx": 335.0, "xz": 79.5, "yy": 87.9, "zx": 79.5, "zz": 261.0, "mean": 160.0}, "mean_speed_1e5_m_s": 2.36, "ballistic_conductance_1e15_S_m2": {"(001)": 0.0323, "(100)": 0.0285, "(010)": 0.0676, "(110)": 0.0659, "(101)": 0.0271, "(011)": 0.0669, "(111)": 0.0643}}}, "at_0_K": {"Hall_coefficient_1e-10_m3_C": {"r²SCAN": {"equal_mean_free_paths": {"xx": 24.8, "xz": 14.9, "yy": 87.6, "zx": 27.0, "zz": 50.7, "mean": 54.4}, "equal_relaxation_times": {"xx": 32.8, "xz": 22.0, "yy": 110.0, "zx": 17.2, "zz": 11.8, "mean": 51.4}}, "PBEsol": {"equal_mean_free_paths": {"xx": 10.0, "xz": -0.712, "yy": 70.3, "zx": 2.44, "zz": 26.0, "mean": 35.4}, "equal_relaxation_times": {"xx": 9.33, "xz": -0.504, "yy": 50.9, "zx": 0.763, "zz": 14.0, "mean": 24.7}}, "LAK": {"equal_mean_free_paths": {"xx": 34.6, "xz": 48.9, "yy": 81.4, "zx": 28.4, "zz": -20.0, "mean": 32.0}, "equal_relaxation_times": {"xx": 49.3, "xz": 35.9, "yy": 140.0, "zx": 12.2, "zz": -6.7, "mean": 60.8}}, "HSE06": {"equal_mean_free_paths": {"xx": 117.0, "xz": 118.0, "yy": 305.0, "zx": 6.86, "zz": -102.0, "mean": 106.0}, "equal_relaxation_times": {"xx": 74.9, "xz": 85.1, "yy": 321.0, "zx": 3.07, "zz": -73.8, "mean": 107.0}}, "r²SCAN with spin–orbit coupling": {"equal_mean_free_paths": {"xx": 6.32, "xz": 1.54, "yy": 52.9, "zx": 20.4, "zz": 58.0, "mean": 39.1}, "equal_relaxation_times": {"xx": 17.3, "xz": 5.63, "yy": 103.0, "zx": 22.5, "zz": 51.6, "mean": 57.3}}}, "largest_change_of_a_component_with_finer_meshes_and_sheets_in_r²SCAN": {"equal_mean_free_paths": {"1e-10_m3_C": 0.38, "percent_of_the_largest_component": 0.4}, "equal_relaxation_times": {"1e-10_m3_C": 0.73, "percent_of_the_largest_component": 0.7}}}, "copper_calculated_likewise": {"Hall_coefficient_at_295_K_1e-10_m3_C": {"with_the_phonons'_scattering": {"r²SCAN": -0.399, "PBEsol": -0.389, "RPBE": -0.477}, "equal_mean_free_paths": {"r²SCAN": -0.357, "PBEsol": -0.358, "LAK": -0.35, "HSE06": -0.375}, "equal_relaxation_times": {"r²SCAN": -0.452, "PBEsol": -0.453, "LAK": -0.444, "HSE06": -0.472}}, "transverse_magnetoresistance_at_100_T_nm_percent": {"r²SCAN": 0.027, "PBEsol": 0.027, "LAK": 0.027, "HSE06": 0.028}}, "structure_in_r²SCAN": {"conventional_cell": {"lengths_A": [14.5724, 3.5095, 18.8007], "angles_deg": [90.0, 108.57, 90.0]}, "primitive_vectors_A": [[7.2862, -1.7548, 0.0], [7.2862, 1.7548, 0.0], [-5.9876, 0.0, 17.8218]], "fractional_sites": [["Ni", 0.1958, 0.1958, 0.2124], ["Ni", 0.8042, 0.8042, 0.7876], ["Ta", 0.2694, 0.2694, 0.9099], ["Ta", 0.7306, 0.7306, 0.0901], ["Ta", 0.3414, 0.3414, 0.6011], ["Ta", 0.6586, 0.6586, 0.3989], ["Se", 0.0325, 0.0325, 0.4161], ["Se", 0.9675, 0.9675, 0.5839], ["Se", 0.076, 0.076, 0.2955], ["Se", 0.924, 0.924, 0.7045], ["Se", 0.1406, 0.1406, 0.9898], ["Se", 0.8594, 0.8594, 0.0102], ["Se", 0.2369, 0.2369, 0.6999], ["Se", 0.7631, 0.7631, 0.3001], ["Se", 0.3002, 0.3002, 0.4476], ["Se", 0.6998, 0.6998, 0.5524], ["Se", 0.3423, 0.3423, 0.1715], ["Se", 0.6577, 0.6577, 0.8285], ["Se", 0.4059, 0.4059, 0.8584], ["Se", 0.5941, 0.5941, 0.1416]]}, "notes_on_the_results": {"doubts": ["In LAK, HSE06 and r²SCAN with spin–orbit coupling its Fermi surface is small, so a slight shift of its bands or slight doping could change these values greatly.", "In r²SCAN its ρλ differs 5.2-fold between directions, so a polycrystal's Hall coefficient can lie far from this mean."]}, "run_times": ["relaxation of the crystal in our DFT code, with no result as it ran out of memory: 707 s on 32 vCPUs (AMD EPYC).", "r²SCAN relaxation of the crystal, with a search for lower electronic states, in our DFT code (20 atoms): 296 s on one H100.", "r²SCAN Fermi sheets at 295 K, with their orbits in a magnetic field, in our DFT code (20 atoms): 880 s on 16 vCPUs (AMD EPYC 9755).", "r²SCAN Fermi sheets at 0 K, with their orbits in a magnetic field, in our DFT code, 2 runs (20 atoms): 255 to 768 s each on 16 vCPUs (Intel Xeon).", "PBEsol Fermi sheets at 295 K, with their orbits in a magnetic field, in our DFT code, in which at least one calculation stopped for want of memory: 355 s on 16 vCPUs (Intel Xeon).", "PBEsol Fermi sheets at 295 K, with their orbits in a magnetic field, in our DFT code (20 atoms): 180 s on 16 vCPUs (AMD EPYC).", "PBEsol Fermi sheets at 0 K, with their orbits in a magnetic field, in our DFT code (20 atoms): 279 s on 16 vCPUs (Intel Xeon).", "LAK Fermi sheets at 295 K, with their orbits in a magnetic field, in our DFT code (20 atoms): 446 s on 16 vCPUs (AMD EPYC 9755).", "LAK Fermi sheets at 0 K, with their orbits in a magnetic field, in our DFT code (20 atoms): 156 s on 16 vCPUs (AMD EPYC).", "HSE06 Fermi sheets at 295 K, with their orbits in a magnetic field, in our DFT code (20 atoms): 682 s on 16 vCPUs (Intel Xeon).", "HSE06 Fermi sheets at 0 K, with their orbits in a magnetic field, in our DFT code (20 atoms): 739 s on 16 vCPUs (Intel Xeon).", "r²SCAN with spin–orbit coupling Fermi sheets at 295 K, with their orbits in a magnetic field, in our DFT code, in which at least one calculation stopped for want of memory, 2 runs: 662 to 1,589 s each on 16 vCPUs (Intel Xeon).", "r²SCAN with spin–orbit coupling Fermi sheets at 295 K, with their orbits in a magnetic field, in our DFT code, in which at least one calculation stopped for want of memory: 602 s on 32 vCPUs (Intel Xeon).", "r²SCAN with spin–orbit coupling Fermi sheets at 295 K, with their orbits in a magnetic field, in our DFT code (20 atoms): 272 s on 32 vCPUs (AMD EPYC).", "r²SCAN with spin–orbit coupling Fermi sheets at 0 K, with their orbits in a magnetic field, in our DFT code, in which at least one calculation stopped for want of memory: 754 s on 16 vCPUs (Intel Xeon).", "r²SCAN with spin–orbit coupling Fermi sheets at 0 K, with their orbits in a magnetic field, in our DFT code, in which at least one calculation stopped for want of memory: 308 s on 32 vCPUs (AMD EPYC 9755).", "r²SCAN with spin–orbit coupling Fermi sheets at 0 K, with their orbits in a magnetic field, in our DFT code (20 atoms): 428 s on 32 vCPUs (AMD EPYC).", "PBEsol Fermi sheets at 295 K, for the sum over their triangles, in our DFT code (20 atoms): 595 s on 16 vCPUs (AMD EPYC).", "r²SCAN with spin–orbit coupling Fermi sheets at 295 K, for the sum over their triangles, in our DFT code, in which at least one calculation stopped for want of memory: 886 s on 16 vCPUs (Intel Xeon).", "r²SCAN with spin–orbit coupling Fermi sheets at 295 K, for the sum over their triangles, in our DFT code, in which at least one calculation stopped for want of memory: 271 s on 32 vCPUs (AMD EPYC).", "r²SCAN with spin–orbit coupling Fermi sheets at 295 K, for the sum over their triangles, in our DFT code (20 atoms): 4,146 s on 32 vCPUs (Intel Xeon)."]}